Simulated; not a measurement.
{"formula": "C18H18OSi", "space_group": "P2_1", "property": "refractive index and optical absorption", "method": {"name": "r²SCAN+rVV10 by independent particles, moved to HSE06's gap, without excitons, local fields, phonons or spin–orbit coupling", "program": "dft", "known_error": "In our tests on three crystals of molecules or rare-gas atoms the refractive index was 6 to 9% too high, partly because their relaxed cells are denser than the measured ones."}, "notes": ["Local fields, which are strong in a molecule or a molecular ion, would lower the index most along its bonds, and can halve the birefringence, though they hardly changed a carbonate's.", "The onsets rest on HSE06's gap, which is too narrow in such crystals, and leave out excitons, which lower a real edge and so take back much of that error, or reverse it. In our two tests, that gap lay 0.3 and 0.4 eV above the measured edge of absorption.", "Coordinates of k are in the reciprocal axes of the conventional cell.", "The remaining notes are on the crystal's structure and ground state.", "In a crystal of molecules, the gap in r²SCAN+rVV10 was typically 35 to 45% narrower than by G₀W₀ in our tests."], "values": {"refractive_index_at_long_wavelengths": 1.82, "electronic_permittivity": 3.31, "refractive_index_at_589_nm": 1.88, "refractive_index_at_589_nm_by_polarisation": {"at 7° from a": 1.72, "along b": 1.94, "nearly perpendicular to the ab plane": 1.97}, "birefringence_at_long_wavelengths": 0.209, "birefringence_at_589_nm": 0.248, "abbe_number": 17, "onset_of_direct_absorption_at_1_per_μm_eV": 4.02, "onset_above_band_gap_eV": 0.04, "onset_of_direct_absorption_at_10_per_μm_eV": 4.08, "direct_absorption_at_589_nm_per_μm": 0, "efficiency_of_an_ideal_solar_cell_0.5_μm_thick_by_direct_absorption_percent": 0.0}, "structure": {"cell": {"a": 7.77, "b": 8.426, "c": 11.472, "beta": 108.79}, "sites": [["H", "2a", 0.0375, 0, 0.2307], ["H", "2a", 0.0634, 0.2048, 0.7243], ["H", "2a", 0.0351, 0.9155, 0.4437], ["H", "2a", 0.0989, 0.201, 0.1166], ["H", "2a", 0.1393, 0.5432, 0.9091], ["H", "2a", 0.1626, 0.7047, 0.1651], ["H", "2a", 0.1261, 0.7321, 0.509], ["H", "2a", 0.1921, 0.4453, 0.7872], ["H", "2a", 0.2074, 0.1564, 0.4282], ["H", "2a", 0.2468, 0.4493, 0.0898], ["H", "2a", 0.2506, 0.8517, 0.4376], ["H", "2a", 0.2818, 0.432, 0.3924], ["H", "2a", 0.2961, 0.0317, 0.0006], ["H", "2a", 0.3866, 0.7587, 0.9609], ["H", "2a", 0.3942, 0.1366, 0.214], ["H", "2a", 0.4386, 0.8655, 0.7167], ["H", "2a", 0.4479, 0.0871, 0.8674], ["H", "2a", 0.451, 0.602, 0.5672], ["Si", "2a", 0.2703, 0.9524, 0.6457], ["C", "2a", 0.0281, 0.094, 0.759], ["C", "2a", 0.0605, 0.8122, 0.7826], ["C", "2a", 0.0642, 0.3104, 0.153], ["C", "2a", 0.0992, 0.5948, 0.1789], ["C", "2a", 0.1057, 0.5338, 0.8093], ["C", "2a", 0.1093, 0.9542, 0.7374], ["C", "2a", 0.1451, 0.4521, 0.136], ["C", "2a", 0.1612, 0.8542, 0.4942], ["C", "2a", 0.2825, 0.2278, 0.507], ["C", "2a", 0.3243, 0.3857, 0.4855], ["C", "2a", 0.3327, 0.1629, 0.6239], ["C", "2a", 0.3747, 0.9584, 0.077], ["C", "2a", 0.4183, 0.4802, 0.5824], ["C", "2a", 0.4237, 0.8029, 0.0546], ["C", "2a", 0.4263, 1.0159, 0.1953], ["C", "2a", 0.4304, 0.2608, 0.7255], ["C", "2a", 0.4749, 0.4205, 0.704], ["C", "2a", 0.4826, 0.207, 0.8489], ["O", "2a", 0.1424, 0.679, 0.7586]], "relaxed_in": "r²SCAN+rVV10", "starting_structure": "a measured one from the Crystallography Open Database"}, "ground_state": {"method": "r²SCAN+rVV10", "program": "dft", "energy_above_hull_meV_per_atom": 211, "magnetic_order": "none"}, "notes_on_the_results": {"notes": ["Every transition is moved up by 0.71 eV, which makes the least direct gap 4.00 eV, as in HSE06. The band gap in HSE06 is 3.97 eV, and without phonons nothing is absorbed between the two.", "The transition across r²SCAN+rVV10's least direct gap, at the zone-boundary point k = (0.5, 0, −0.5), is weak: its Kane energy 2|p|²/m is 0.03 eV, as a mean over polarisations. The first transition at that point whose mean Kane energy is 1 eV or more lies 0.91 eV higher. But absorption is strong just above that gap, so the transition across the least direct gap doesn't describe the edge.", "The polarisations' onsets lie close together: their spread, from where one reaches 1 per μm to where all do, is 0.08 eV.", "Up to 11 eV, the mean ε₂, smoothed by 0.1 eV, has 5 peaks, of which the lowest in energy and the most prominent are 2.5 at 4.2 eV, 7.8 at 5.0 eV, 5.1 at 5.8 eV and 2.1 at 7.4 eV."]}, "run_times": {"this_property": ["HSE06 single point with band energies (76 atoms, 12 k-points, bands at 7 k-points): 54 s on 32 vCPUs (Intel Xeon).", "r²SCAN+rVV10 single point with independent-particle optics (76 atoms, 24 k-points, 277 bands, k·p interpolation between the k-points): 1.7 min on 16 vCPUs (Intel Xeon).", "r²SCAN+rVV10 single point with independent-particle optics (76 atoms, 24 k-points, 1 k-point for the optics, 105 empty bands): 67 s on 16 vCPUs (Intel Xeon).", "Together these used 73 vCPU-minutes."]}}